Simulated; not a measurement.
{"formula": "Na3PaV2Te6", "space_group": "C2/m", "property": "relaxed structure and formation energy", "method": {"name": "r²SCAN+rVV10", "program": "dft", "known_error": "On compounds of Pa to Cm in our tests, with or without rVV10, it missed over 50 measured formation enthalpies by 0.07 to 0.08 eV per atom and 147 volumes by 2.2% on average. Its competing phases and elements may have used any of our builds. Put on one zero, their energies agreed within 0.13 meV per atom in nine of ten, but about one magnetic run in fifty ended in another state."}, "notes": ["A learned potential took the relaxation's first steps, and DFT finished it. No distortion of lower symmetry was looked for, except any that an order of spins or orbitals brings, so the crystal may be unstable against one.", "The values with spin–orbit coupling rest on a further run, with no atom moved and the spins started along c. All the others leave it out. With Pa to Cm we haven't tested the coupling's effect on the formation energy against measurement, and it can differ much between functionals and between programs.", "The hull is built from a list of measured and predicted phases of these elements, in the same method. Most of those were relaxed by a learned potential and then loosely by DFT, which in a few left the potential's cell as it was.", "In our tests the cohesive energies of 22 transition metals missed by 0.4 eV per atom on average, and a compound carries its elements' errors in proportion.", "In our tests the cohesive energies of Th to Cm missed by up to 1 eV per atom.", "A label such as Na1 counts that element's sites, in the structure's order.", "Our list of phases has no other structure of this formula, so none was compared.", "Few compounds of Pa have been made, so a missing competing phase is likelier than usual.", "A partly filled 5f shell has several states in r²SCAN, and a calculation can end in one that is up to 0.1 eV per atom above the lowest, with another gap and another ranking of the magnetic orders.", "The moments on protactinium are the spins alone, without the orbital moment, which opposes the spin and is usually as large or larger. The real moments on protactinium, and their order, may be quite different, or they may vanish.", "Protactinium has no stable isotope, so this crystal is radioactive.", "With moments on an open 5f shell, the gap in r²SCAN+rVV10 was typically one to two thirds of HSE06's in our tests, both without spin–orbit coupling, which may narrow them.", "r²SCAN+rVV10 can choose the wrong magnetic order, or give one to a crystal that really has none."], "caution": "Some of these results are doubtful; see the notes after them.", "structure": {"cell": {"a": 7.199, "b": 12.452, "c": 7.867, "beta": 107.81}, "sites": [["Na", "2a", 0, 0, 0], ["Na", "4g", 0, 0.3397, 0], ["Pa", "2d", 0, 0.5, 0.5], ["V", "4h", 0, 0.1673, 0.5], ["Te", "4i", 0.2227, 0, 0.7197], ["Te", "8j", 0.2491, 0.325, 0.7216]], "relaxed_in": "r²SCAN+rVV10", "before_relaxation": {"source": "a calculated one from the Alexandria database", "space_group": "C2/m", "cell": {"a": 7.203, "b": 12.453, "c": 8.003, "beta": 107.53}, "sites": [["Na", "2a", 0, 0, 0], ["Na", "4g", 0, 0.3407, 0], ["Pa", "2d", 0, 0.5, 0.5], ["V", "4h", 0, 0.1673, 0.5], ["Te", "4i", 0.2163, 0, 0.7149], ["Te", "8j", 0.2498, 0.3225, 0.7163]]}}, "values": {"formation_energy_eV_per_atom": -0.967, "energy_above_hull_meV_per_atom": 0, "cohesive_energy_eV_per_atom": 3.9, "band_gap_eV": 0.69, "gap_is_direct": false, "least_direct_gap_eV": 0.7, "density_g_per_cm3": 5.77, "volume_Å3_per_atom": 27.98, "magnetic_order": "ferromagnetic", "kind_of_order_is_decided_in_this_method": false, "net_moment_μB_per_formula_unit": 6.0, "formation_energy_with_spin_orbit_eV_per_atom": -0.969, "band_gap_with_spin_orbit_eV": 0.61, "dimensions_of_bonding": 3, "is_polar": false, "nearest_neighbours_Å": {"V–Te": 2.86, "Pa–Te": 3.01, "Na–Te": 3.1}, "neighbours": {"Na1": "6 Te (2 at 3.10 and 4 at 3.22 Å) [NaTe₆ octahedron, angles 80 to 100°]", "Na2": "6 Te (2 at 3.14, 2 at 3.18 and 2 at 3.23 Å) [NaTe₆ octahedron, angles 79 to 102°]", "Pa": "6 Te (2 at 3.01 and 4 at 3.02 Å) [PaTe₆ octahedron]", "V": "6 Te (4 at 2.86 and 2 at 2.87 Å) [VTe₆ octahedron, angles 87 to 93°]", "Te1": "2 V at 2.86 Å, 1 Pa at 3.01 Å and 3 Na (1 at 3.10 and 2 at 3.18 Å)", "Te2": "2 V at 2.86 and 2.87 Å, 1 Pa at 3.02 Å and 3 Na (1 at 3.14, 1 at 3.22 and 1 at 3.23 Å)"}, "shortest_distances_of_other_pairs_Å": {"Na–Na": 3.99}, "lowest_mixture_of_other_formulas": [{"formula": "Na3PaTe4", "space_group": "P2/c", "share_of_atoms": 0.667, "formation_energy_eV_per_atom": -1.119, "structure_is_from": "Alexandria"}, {"formula": "VTe", "space_group": "P6_3/mmc", "share_of_atoms": 0.333, "formation_energy_eV_per_atom": -0.633, "structure_is_from": "the Materials Project"}], "energy_above_that_mixture_meV_per_atom": -10}, "notes_on_the_results": {"notes": ["Another state ties with parallel spins, which are shown by convention.", "Through its 6 Te, each Na shares edges with 6 Na, 2 Pa and 4 V, and corners with 2 Pa and 4 V. Through its 6 Te, Pa shares edges with 6 Na and 6 V, and corners with 6 Na. Through its 6 Te, V shares edges with 6 Na, 3 Pa and 3 V, and corners with 6 Na.", "The formation energy is relative to bcc Na, tetragonal Pa, bcc V and trigonal Te.", "The magnetic order is undecided, since the lowest states are too close to rank with confidence.", "The gap depends on the order: in r²SCAN+rVV10 and on the same k-points, another state, with opposed spins and no net moment, has a gap that is 0.06 eV wider.", "The band gap is indirect, from a point near k = (0.05, 0.58, 0.48) to the zone-boundary point k = (0, 0, 0.5). At their nearest, the two edges' k-points lie 0.29 Å⁻¹ apart. Both edges of the gap belong to the majority spin. The least direct gap within one spin lies at a point near k = (0.03, 0.5, −0.51). Here k is in the reciprocal axes of the conventional cell.", "Spin–orbit coupling changes the gap by at most a third, and on average narrows the direct gaps by under a third of the least one, so the bands are taken not to be inverted by it."]}, "run_times": {"relaxation_and_ground_state": ["The learned potential PET-OMat, first guess at the structure, which DFT may not use (12 atoms): 8 s on 4 vCPUs (Intel Xeon).", "r²SCAN+rVV10 single point, 2 runs (12 atoms): 18 s (30 k-points, spin-polarised) and 22 s (63 k-points, light settings) on 4 vCPUs (Intel Xeon).", "r²SCAN+rVV10 single point, 20 runs (spin-polarised): from 8 s (24 atoms, 32 k-points, light settings) to 45 s (24 atoms, 81 k-points) on 16 vCPUs, summing to 7.7 min.", "r²SCAN+rVV10 relaxation (12 atoms, 63 k-points, spin-polarised, 5 steps): 23 s on 16 vCPUs (Intel Xeon).", "r²SCAN+rVV10 single point, 2 runs (spin-polarised, light settings): 22 s (12 atoms, 63 k-points) and 39 s (24 atoms, 32 k-points) on 16 vCPUs.", "r²SCAN+rVV10 single point with band energies, 3 runs (12 atoms, spin-polarised): from 14 s (32 k-points, bands at 20 k-points) to 63 s (162 k-points, bands at 137 k-points) on 16 vCPUs (Intel Xeon), summing to 1.8 min.", "r²SCAN+rVV10+SOC single point with band energies, 2 runs (12 atoms, 32 k-points): 41 s (bands at 20 k-points) and 58 s (with a search for the band edges over many further k-points) on 16 vCPUs (Intel Xeon).", "Together these used 3.4 vCPU-hours."]}}